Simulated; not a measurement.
{"fragment": "SiCl3N(C(CH3)(NCH3))(CH3)", "formula": "SiC4H9N2Cl3", "face": "CoSi(100)", "about": "Part of a network of reactions for the thermal atomic layer deposition of CoSi on itself. The slab was cut from the crystal at rev-vdW-DF2's lattice (a = 4.419 Å), and is 7.5 Å thick, with its lowest 50% of atoms held and Co and Si outermost. In rev-vdW-DF2 it had the lowest surface energy, by only 1 to 3%, of 29 endings of 6 low-index faces that aren't polar, each in its smallest cell, at chemical potentials midway between those of the film's equilibria with its two neighbouring solids. In rev-vdW-DF2's tests of this slab with Cl, CO and an adatom, a finer k-mesh than the energies' moved an energy of adsorption by up to 0.008 eV (0.5%), a wider cell (where the site was the same) by 0.005 eV (0.3%), and more held layers by 0.01 eV (0.7%), where the percentages are of those energies' mean size. The clean slab has no moment in rev-vdW-DF2, but r²SCAN+rVV10 has a magnetic state that is 20 meV an atom lower, which isn't used.", "method": "Plane-wave PAW DFT. rev-vdW-DF2 made the structures and vibrations, from starts that learned potentials proposed, and r²SCAN+rVV10, optB88-vdW and RPBE are single points on those structures. optB88-vdW is close kin to rev-vdW-DF2, so their agreement shows little, and RPBE has no dispersion, so it binds large fragments too weakly. A star marks what is adsorbed. Each fragment is alone in its cell on a clean face, where a film that grows is crowded and rough. Energies are electronic, with no zero-point energy unless they say so. The slab is Co64Si64, with its lowest 64 atoms held, in a cell of 1.56 nm² by 25 Å, with a dipole correction. Its k-mesh is 2×2 shifted for structures and 2×2 shifted for energies, which are extrapolated from a Gaussian smearing of 0.2 eV. Each energy had a search for lower electronic states. rev-vdW-DF2's also tested for a magnet, and the other methods have spin only where it found one. Free molecules and solids were relaxed in rev-vdW-DF2 too, in cells and meshes of their own, and each method has one cutoff for them and the slab. Atoms count as bonded within 1.22 times the sum of their covalent radii plus 0.1 Å, and hollows of different stacking aren't told apart. Wavenumbers are with the slab held still, so by the reduced mass the stretch of a bond to one of its atoms is too low, by up to about half where that atom is much the lighter.", "search": "The learned potential PET-MAD relaxed 112 starts, which were made by bringing the free molecule down onto the face, so a form that lies behind a barrier isn't among them. It then tried 96 changes to the lowest. Another learned potential relaxed 144 more starts. DFT relaxed 4 of the proposed structures.", "known_errors": ["Against 9 binding energies of H, O and small molecules on Ru, Rh and Ir, derived from measurements, the mean absolute error was 0.33 eV (29% of the mean size) in rev-vdW-DF2, 0.49 (43%) in r²SCAN+rVV10, 0.33 (29%) in optB88-vdW and 0.29 (25%) in RPBE. In rev-vdW-DF2, all of them were too strong. RPBE's error is mostly that of NH₃ and two alkanes, which it binds too weakly or not at all. In rev-vdW-DF2, 7 differences between them of over 0.2 eV (0.61 on average) were 25% off, and 100% had the right sign. So rev-vdW-DF2 missed our pass mark (0.2 eV and 25%, with differences under 50% off and 85% right in sign). Trends between faces are barely tested. No measured case had a halogen, a precursor or a large ligand, or was on Mo or a compound.", "A random 75 early fragments were searched again, about three times as hard and from another seed. In rev-vdW-DF2 that found a state over 0.1 eV lower (3% of a mean formation energy) in 6 of them, by at most 0.8 eV. The larger ones among them had had about 50 to 65 starts on PET-MAD, where later ones have 112."], "adsorption_energy_eV": {"reaction": "SiCl3N(C(CH3)(NCH3))(CH3)(g) → SiCl3N(C(CH3)(NCH3))(CH3)*", "rev-vdW-DF2": -1.27, "r²SCAN+rVV10": -1.51, "optB88-vdW": -1.4, "RPBE": 0.61, "range": "2.12 eV, 177% of their mean size (0.24 eV without RPBE)", "signs": "differ, but only by RPBE's"}, "formation_energy_eV": {"reaction": "4 CH4(g) + 2 NH3(g) + SiH4(g) + 3 HCl(g) → SiCl3N(C(CH3)(NCH3))(CH3)* + 10 H2(g)", "rev-vdW-DF2": 0.19, "r²SCAN+rVV10": 0.42, "optB88-vdW": -0.09, "RPBE": 3.55, "range": "3.64 eV, 343% of their mean size (0.51 eV without RPBE)", "signs": "differ"}, "desorption": {"about": "Whole, by detailed balance with an ideal gas, assuming that every collision sticks with no barrier, on 15 sites a nm². It may react sooner. The adsorbate's atoms vibrate harmonically on a rigid slab, with imaginary modes and those under 50 cm⁻¹ raised to that, which understates the entropy of what is loosely bound.", "°C": [200, 300, 400], "rev-vdW-DF2_zero_point_change_on_adsorbing_eV": 0.04, "free_energy_of_adsorption_at_10_Pa_eV": {"rev-vdW-DF2": [0.28, 0.6, 0.91], "r²SCAN+rVV10": [0.04, 0.36, 0.67], "optB88-vdW": [0.16, 0.47, 0.78]}, "log10_rate_constant_per_s": {"rev-vdW-DF2": [6.7, 8.9, 10.5], "r²SCAN+rVV10": [4.2, 6.8, 8.7], "optB88-vdW": [5.4, 7.8, 9.5], "range": [2.5, 2.1, 1.8]}, "unbound_at_this_structure_or_too_weakly_bound_for_a_rate_in": ["RPBE"]}, "in_rev-vdW-DF2": {"bonded": "N to 1 Co; Cl to 1 Co", "bonds_to_the_slab_Å": {"N5–Co(s)": [2.01], "Cl19–Co(s)": [2.43]}, "own_bonds_Å": {"C1–N5": 1.48, "N5–C6": 1.31, "C6–C7": 1.5, "C6–N11": 1.41, "N11–C12": 1.49, "N11–Si16": 1.73, "Si16–Cl17": 2.04, "Si16–Cl18": 2.06, "Si16–Cl19": 2.08}, "bader_charge_e": -0.03, "bader_charges_e": {"C1": 0.29, "N5": -1.09, "C6": 0.97, "C7": 0.01, "N11": -1.47, "C12": 0.28, "Si16": 2.89, "Cl17": -0.74, "Cl18": -0.73, "Cl19": -0.72}, "work_function_eV": {"clean": 4.79, "with_it": 3.87}, "d_band_centre_of_the_bonded_atoms_when_clean_eV": -1.05, "largest_move_of_a_slab_atom_Å": 0.22, "wavenumbers_cm-1": "28 42 53 68 73 80 99 112 134 144 163 171 181 198 213 229 250 264 303 342 386 417 471 517 543 565 584 704 860 954 997 1024 1043 1078 1095 1118 1164 1256 1354 1374 1396 1403 1419 1433 1439 1443 1450 1536 2892 2928 2939 2977 3008 3017 3028 3050 3055", "poses_and_their_eV_above_it_on_the_structures_mesh": [["N to 1 Co; Cl to 1 Co", 0.0], ["N to 1 Co; Cl to 1 Co", 0.08], ["N to 1 Co and 1 Si; C to 1 Co; Cl to 1 Co", 0.11]], "structure_Å": "C1 0.00 0.00 2.52; H2 0.10 -0.12 3.61; H3 0.47 0.96 2.22; H4 0.55 -0.80 2.03; N5 -1.41 -0.07 2.09; C6 -2.26 0.47 2.92; C7 -1.84 1.45 3.99; H8 -0.91 1.97 3.71; H9 -1.69 0.94 4.95; H10 -2.61 2.21 4.15; N11 -3.62 0.12 2.87; C12 -3.92 -1.34 2.82; H13 -3.04 -1.86 2.43; H14 -4.16 -1.71 3.83; H15 -4.76 -1.54 2.14; Si16 -4.91 1.18 3.34; Cl17 -6.72 0.37 2.84; Cl18 -4.99 1.52 5.37; Cl19 -4.65 3.02 2.43; Co(s) -1.66 -0.47 0.14; Co(s) -4.80 2.68 0.02"}, "run_times": ["a search for a fragment's poses with the learned potential PET-MAD (147 atoms): 3,472 s on 16 vCPUs (Intel Xeon).", "relaxations with a learned potential, and not DFT (147 atoms): 35 s on one shared H100.", "rev-vdW-DF2 relaxation of a slab, 5 runs (128 to 147 atoms): 64 to 347 s each on 16 vCPUs (AMD EPYC).", "rev-vdW-DF2 single point on a slab, with a search for lower electronic states, 3 runs (128 to 147 atoms): 55 to 1,913 s each on 16 vCPUs (AMD EPYC).", "r²SCAN+rVV10 single point on a slab, with a search for lower electronic states, 2 runs (128 to 147 atoms): 196 to 234 s each on 16 vCPUs (AMD EPYC).", "optB88-vdW single point on a slab, with a search for lower electronic states, 2 runs (128 to 147 atoms): 63 to 64 s each on 16 vCPUs (AMD EPYC).", "RPBE single point on a slab, with a search for lower electronic states, 2 runs (128 to 147 atoms): 44 to 116 s each on 16 vCPUs (AMD EPYC).", "rev-vdW-DF2 force constants of an adsorbate by finite differences in the DFT code, 4 runs (147 atoms): 839 to 1,420 s each on 16 vCPUs (AMD EPYC, Intel Xeon)."]}